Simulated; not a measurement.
{"formula": "Sr4PdTi3O12", "space_group": "P-1", "property": "lattice thermal conductivity", "of": {"temperature_K": 300}, "method": {"name": "the phonons' Boltzmann equation by relaxation times, with three-phonon and isotope scattering, and wave-like tunnelling between branches, on forces from r²SCAN", "program": "The DFT code and phono3py 4.13, with our own scripts for the force constants", "known_error": "In our tests near 300 K, some in PBEsol, crystals that were too anharmonic for this method or had imaginary modes came out at 0.3 to 4 times the measured value."}, "notes": ["The crystal is taken as perfectly ordered, and any mixing of its elements on one kind of site, as in a solid solution, would usually lower the conductivity, and greatly if their masses differ widely.", "An element's sites are numbered in the order in which the structure lists them.", "Wavevectors q are in the reciprocal axes of the conventional cell.", "The remaining notes are on the crystal's structure and ground state.", "In our tests on compounds of Rh, Ir, Pd, Pt or Au with oxygen or a halogen, the gap in r²SCAN was typically 30 to 50% narrower than HSE06's, which may itself be too wide."], "caution": "Some of these results are doubtful; see the notes after them.", "structure": {"cell": {"a": 5.515, "b": 5.515, "c": 7.85, "alpha": 90, "beta": 90.06, "gamma": 90}, "sites": [["Sr", "2i", 0.0004, 0.4999, 0.7481], ["Sr", "2i", 0.4995, 0.9997, 0.2519], ["Pd", "1a", 0, 0, 0], ["Ti", "1b", 0, 0, 0.5], ["Ti", "1e", 0.5, 0.5, 0], ["Ti", "1h", 0.5, 0.5, 0.5], ["O", "2i", -0.0001, 0.9955, 0.2528], ["O", "2i", 0.2205, 0.2853, 0.002], ["O", "2i", 0.2339, 0.7337, 0.5018], ["O", "2i", 0.2663, 0.2339, 0.4982], ["O", "2i", 0.2853, 0.7795, 0.9979], ["O", "2i", 0.5, 0.4963, 0.7497]], "relaxed_in": "r²SCAN", "starting_structure": "a guess, made by putting other elements into another crystal's structure, and relaxing or resizing it with learned potentials"}, "values": {"conductivity_W_per_m_K": null}, "ground_state": {"method": "r²SCAN", "program": "dft", "energy_above_hull_meV_per_atom": 0, "magnetic_order": "none"}, "notes_on_the_results": {"notes": ["The conductivity isn't settled, since the fitted force constants give imaginary phonons, among them a long sound wave of 4i cm⁻¹ at q = (1/9, −1/9, 0) (in the Brillouin zone of P-1), with 58% of its kinetic energy on O (17% on O1 and 16% on O2), 28% on Sr (16% on Sr1 and 12% on Sr2) and 10% on Ti, which may be the fit's error or a real instability.", "With the imaginary modes simply left out, phono3py gives 3.6 W/(m K) at 300 K, as a mean over directions, with principal values from 3.6 to 3.7. That is by relaxation times and tunnelling, and without four-phonon scattering. It may be far off, and counts as no value. In our test in DFT, five real crystals with modes of up to 110i cm⁻¹ came out at 0.3 to 1.9 times their measured conductivities.", "A separate calculation of its harmonic spectrum, by frozen waves, found no imaginary mode at its own wavevectors.", "The remaining notes are on the crystal's structure and ground state.", "The crystal's structure is within 0.1 Å of space group P4/m."]}, "run_times": {"this_property": ["Drawing of randomly displaced supercells: 3 s on 4 vCPUs (AMD EPYC).", "r²SCAN single point, 146 runs: from 9 s (60 atoms, 12 k-points) to 78 s (100 atoms, 12 k-points) on 16 vCPUs, summing to 74 min.", "r²SCAN DFPT permittivity and Born charges with their ground state (20 atoms, 96 k-points, further k-points of its own for the field's response): 7.7 min on 16 vCPUs (Intel Xeon).", "phono3py, harmonic phonons, after a fit of force constants to given forces (20 atoms, 405 q-points): 9.6 min on 16 vCPUs (AMD EPYC).", "phono3py, phonon Boltzmann transport by relaxation times with three-phonon scattering, after a fit of force constants to given forces (20 atoms, 405 q-points): 14 min on 16 vCPUs (AMD EPYC).", "Together these used 28 vCPU-hours."]}}